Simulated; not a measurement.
{"material": "MoSi₂ on BeTe(110)", "family": "semiconductors under one contact", "design": {"semiconductor": "BeTe", "face": "(110)", "contact": "MoSi2"}, "name": "MoSi₂ on BeTe(110)", "semiconductor": "BeTe", "semiconductor_face": "(110)", "contact": "MoSi2", "contact_structure": "MoSi₂ type", "contact_space_group": "I4/mmm", "spin": "none, so any magnetic order is left out", "terminating_element": null, "segregated_element": null, "method": "Periodic cells of alternating semiconductor and contact, each with two interfaces and its own orientation of the contact, which takes the strain. The learned potential PET-MAD chose each cell's endings and arrangement. Our DFT code then relaxed all but the semiconductor's middle in r²SCAN (PAW, 480 eV). A barrier joins r²SCAN's Fermi level to the bulk's HSE06 band edges through the electrostatic potential in that middle, with spin–orbit coupling in the valence edge. It and the interface energy are means of the cell's two interfaces. The interface energy is against the bulk semiconductor and the strained contact, whose strain energy is the learned potential's, at the chemical potentials given, which are in the middle of any range that is left free, and against the pure element for any added atoms. That with no reservoir has each cell at the potentials that favour it least, of those that the two crystals allow. A relaxation has settled once its forces are under 0.12 eV/Å and the next step promises under 0.03 eV, or once they are under 0.35 eV/Å and two steps have gained under 0.03 eV.", "check_against_measurements": {"summary": "The calculated electron barriers were compared with 84 published values, for cleanly laid metals and a few silicides on 16 semiconductors, and their difference between two semiconductors under one contact was 0.42 eV off (root mean square), or 0.38 eV without two partly finished cases. Diamond, SiC, GaN and ZnO were then set aside, as their barriers had been 0.6 to 1.2 eV off in separate checks of changing the contact, and on the other eleven it was 0.30 eV off, against 0.58 eV for predicting none, with barriers that were 0.16 eV too low on average, and nearly 0.4 eV on ZnS, ZnTe and CdTe. The difference between two contacts on one III–V crystal was worse than predicting none, and so was that between two nitrides or other such compounds on Si or Ge. On Ge, counting a later comparison, six of the seven contacts that were calculated under 0.35 eV measure 0.49 to 0.60. The ordered alloys, InAs, GaSb, AlSb, AlP, BP, BAs, BeTe, CdSe, the polar faces of CdS, compound contacts on any of these but Si and Ge, hole barriers, interface energies and the effect of changing the face are unchecked.", "properties": {"electron barrier": {"bar": "missed, with an error in a change of 0.42 eV, against a bar of 0.40 and 1.50 for predicting no change, once two partly finished cases are counted", "least_change_taken_as_resolved": "0.45 eV"}}, "failed": {"a barrier's change between two contacts on one III–V crystal": "an error in a change of 0.22 eV, against a bar of 0.40 and 0.17 for predicting no change", "a barrier's change between two nitrides or other such compounds on Si or Ge": "an error in a change of 0.36 eV, against a bar of 0.40 and 0.26 for predicting no change"}}, "notes": ["every interface is clean and at 0 K; the search lets the outer 3 to 4 Å of each crystal mix, which for a reactive metal can take up most or all of the contact, as that may be only 11 Å thick", "the search is short and can miss the lowest arrangement, and the barriers have no image lowering or band bending", "the k-mesh is shifted to leave out the zone's centre, so states at a band's very edge aren't sampled; a negative barrier means that the Fermi level lies in the band, and its size is rough", "VASP supplied the band edges' small steps from the k-mesh to the true extrema, and the spin–orbit shift"], "caution": "Some of these results are doubtful; see the notes after them.", "electron_barrier_eV": 1.79, "hole_barrier_eV": 0.62, "hse06_band_gap_eV": 2.41, "interface_energy_J_per_m2": 2.09, "interface_energy_with_no_reservoir_J_per_m2": 2.22, "values_are": "means over the cells", "cells_without_a_result": 0, "barrier_standard_error_eV": 0.07, "barrier_standard_error_is": "from the 0.14 eV by which such a contact's cells usually scatter", "chemical_potentials_against_the_elements_eV": {"Be": -0.47, "Te": -0.47, "Mo": -0.71, "Si": -0.35}, "cells": [{"contact_face": "(110)", "contact_strains_percent": [2.1, 0.2], "area_angstrom2": 90.6, "formula": "Be50Mo30Si60Te52", "electron_barrier_eV": 1.81, "hole_barrier_eV": 0.6, "interface_energy_J_per_m2": 2.1, "k_mesh": [4, 2, 1], "largest_force_eV_per_angstrom": 0.069, "relaxation_settled": true, "thickest_mixed_layer_angstrom": 0.0, "contact_atoms": 90, "contact_atoms_over_3.6_angstrom_from_the_semiconductors": 62, "structure_from_the_learned_potential": {"lattice_angstrom": [[-8.005, 0.0, 0.0], [-4.002, -11.32, 0.0], [-2.039, 3.376, 40.029]], "species": ["Si", "Si", "Si", "Si", "Si", "Si", "Si", "Si", "Mo", "Mo", "Si", "Mo", "Si", "Mo", "Mo", "Si", "Mo", "Mo", "Si", "Si", "Mo", "Si", "Si", "Mo", "Si", "Mo", "Si", "Si", "Si", "Si", "Be", "Be", "Be", "Te", "Te", "Te", "Te", "Te", "Te", "Te", "Te", "Be", "Be", "Be", "Be", "Be", "Be", "Be", "Be", "Te", "Te", "Te", "Te", "Te", "Te", "Te", "Te", "Be", "Be", "Be", "Be", "Te", "Te", "Te", "Te", "Be", "Be", "Be", "Be", "Te", "Te", "Te", "Te", "Be", "Be", "Be", "Be", "Te", "Te", "Te", "Te", "Be", "Be", "Be", "Be", "Te", "Te", "Te", "Te", "Be", "Be", "Be", "Be", "Te", "Te", "Te", "Te", "Be", "Be", "Be", "Be", "Te", "Te", "Te", "Te", "Be", "Be", "Be", "Be", "Te", "Te", "Te", "Te", "Be", "Be", "Be", "Be", "Be", "Be", "Be", "Be", "Te", "Te", "Te", "Te", "Te", "Te", "Te", "Te", "Be", "Be", "Be", "Si", "Si", "Si", "Mo", "Si", "Si", "Si", "Mo", "Si", "Mo", "Si", "Si", "Mo", "Mo", "Si", "Mo", "Mo", "Si", "Mo", "Si", "Mo", "Mo", "Si", "Si", "Si", "Si", "Si", "Si", "Si", "Si", "Si", "Si", "Si", "Si", "Si", "Mo", "Mo", "Mo", "Mo", "Mo", "Si", "Si", "Si", "Si", "Si", "Si", "Si", "Si", "Si", "Si", "Mo", "Mo", "Mo", "Mo", "Mo", "Si", "Si", "Si", "Si", "Si"], "cartesian_positions_angstrom": [[-7.388, -4.99, -16.634], [-4.692, -0.431, -16.636], [-3.392, -2.746, -16.634], [-8.718, -7.238, -16.622], [-7.388, -9.537, -16.62], [-4.695, -4.972, -16.626], [-8.712, -2.725, -16.611], [-7.393, -0.467, -16.608], [-2.036, -4.989, -16.657], [-6.069, -2.734, -16.656], [-4.711, -9.507, -16.59], [-2.04, -0.457, -16.65], [-3.394, -7.271, -16.577], [-6.047, -7.267, -16.631], [-10.064, -9.521, -16.604], [-5.426, -1.588, -14.509], [-4.064, -3.833, -14.476], [-8.065, -6.136, -14.467], [-5.431, -6.076, -14.44], [-2.635, -1.64, -14.429], [-8.063, -10.715, -14.42], [-6.714, -8.414, -14.395], [-9.378, -8.42, -14.376], [-8.026, -1.59, -14.407], [-2.688, -6.036, -14.375], [-4.055, -8.356, -14.344], [-5.402, -10.692, -14.359], [-1.406, -3.914, -14.334], [-6.69, -3.87, -14.31], [-10.714, -10.618, -14.313], [-6.059, -2.627, -12.25], [-10.004, -8.608, -12.023], [-5.997, -8.468, -12.006], [-3.996, -1.189, -12.037], [-8.024, -7.059, -11.835], [-8.128, -1.559, -11.716], [-3.964, -7.255, -11.686], [-2.021, -4.179, -10.088], [-5.986, -4.188, -10.143], [-6.016, -9.934, -10.036], [-9.977, -9.958, -9.995], [-8.049, -5.523, -9.922], [-3.971, -5.517, -9.887], [-7.997, 0.04, -9.947], [-3.987, -0.006, -9.897], [-1.994, -2.888, -8.046], [-6.008, -2.84, -8.053], [-6.012, -8.488, -8.02], [-9.998, -8.473, -8.013], [-7.996, -7.054, -8.001], [-4.011, -7.074, -7.993], [-8.008, -1.423, -7.979], [-3.991, -1.452, -7.974], [-10.006, -9.905, -6.004], [-6.004, -9.905, -6.004], [-6.004, -4.245, -6.004], [-2.001, -4.245, -6.004], [-8.005, -5.66, -6.004], [-4.002, -5.66, -6.004], [-4.002, 0.0, -6.004], [-8.005, 0.0, -6.004], [-8.005, -7.075, -4.002], [-4.002, -7.075, -4.002], [-4.002, -1.415, -4.002], [-8.005, -1.415, -4.002], [-6.004, -2.83, -4.002], [-2.001, -2.83, -4.002], [-6.004, -8.49, -4.002], [-10.006, -8.49, -4.002], [-6.004, -4.245, -2.001], [-2.001, -4.245, -2.001], [-6.004, -9.905, -2.001], [-10.006, -9.905, -2.001], [-4.002, 0.0, -2.001], [-8.005, 0.0, -2.001], [-4.002, -5.66, -2.001], [-8.005, -5.66, -2.001], [-4.002, -1.415, 0.0], [-8.005, -1.415, 0.0], [-4.002, -7.075, 0.0], [-8.005, -7.075, 0.0], [-6.004, -8.49, 0.0], [-10.006, -8.49, 0.0], [-2.001, -2.83, 0.0], [-6.004, -2.83, 0.0], [-6.004, -9.905, 2.001], [-10.006, -9.905, 2.001], [-2.001, -4.245, 2.001], [-6.004, -4.245, 2.001], [-4.002, -5.66, 2.001], [-8.005, -5.66, 2.001], [0.0, 0.0, 2.001], [-4.002, 0.0, 2.001], [-4.002, -7.075, 4.002], [-8.005, -7.075, 4.002], [-8.005, -1.415, 4.002], [-4.002, -1.415, 4.002], [-2.001, -2.83, 4.002], [-6.004, -2.83, 4.002], [-10.006, -8.49, 4.002], [-6.004, -8.49, 4.002], [-2.001, -4.245, 6.004], [-6.004, -4.245, 6.004], [-10.006, -9.905, 6.004], [-6.004, -9.905, 6.004], [0.0, 0.0, 6.004], [-4.002, 0.0, 6.004], [-8.005, -5.66, 6.004], [-4.002, -5.66, 6.004], [-7.998, -1.452, 7.974], [-4.012, -1.426, 7.978], [-8.02, -7.073, 7.992], [-3.999, -7.055, 8.001], [-6.003, -8.473, 8.012], [-10.02, -8.487, 8.018], [-2.011, -2.842, 8.053], [-6.002, -2.889, 8.044], [-7.998, 0.001, 9.894], [-4.009, 0.036, 9.944], [-7.988, -5.518, 9.89], [-4.055, -5.532, 9.928], [-5.988, -9.959, 9.993], [-10.027, -9.929, 10.037], [-6.032, -4.187, 10.085], [-1.996, -4.188, 10.146], [-7.976, -7.257, 11.691], [-4.152, -1.557, 11.716], [-4.034, -7.072, 11.84], [-8.022, -1.177, 12.032], [-10.002, -8.477, 12.023], [-6.021, -8.618, 12.024], [-2.085, -2.617, 12.253], [-6.744, -10.635, 14.311], [-2.716, -3.887, 14.307], [-5.435, -3.933, 14.335], [-8.088, -8.371, 14.339], [-9.43, -10.706, 14.359], [-6.721, -6.056, 14.383], [-5.406, -8.436, 14.379], [-4.05, -1.606, 14.406], [-10.746, -8.432, 14.394], [-4.09, -10.729, 14.423], [-6.667, -1.662, 14.427], [-9.462, -6.09, 14.445], [-4.091, -6.151, 14.47], [-8.093, -3.856, 14.485], [-1.448, -1.609, 14.511], [-6.093, -9.538, 16.606], [-10.084, -7.285, 16.63], [-7.429, -7.289, 16.578], [-6.076, -0.475, 16.645], [-8.745, -9.524, 16.589], [-2.1, -2.752, 16.658], [-6.072, -5.009, 16.661], [-3.422, -0.485, 16.609], [-4.742, -2.744, 16.611], [-8.73, -4.99, 16.631], [-3.419, -9.553, 16.623], [-4.748, -7.255, 16.625], [-7.427, -2.764, 16.638], [-0.722, -0.449, 16.635], [-3.419, -5.007, 16.638], [-6.741, -6.131, 18.888], [-10.745, -8.388, 18.883], [-6.738, -1.596, 18.889], [-6.743, -10.651, 18.885], [-2.745, -3.863, 18.9], [-8.088, -8.408, 18.88], [-4.089, -10.669, 18.886], [-8.088, -3.881, 18.889], [-4.085, -1.613, 18.893], [-4.083, -6.149, 18.899], [-5.426, -3.893, 18.897], [-9.43, -6.158, 18.885], [-9.426, -10.683, 18.88], [-5.433, -8.419, 18.884], [-1.429, -1.626, 18.89], [-8.745, -4.994, 21.144], [-4.746, -7.259, 21.145], [-0.742, -0.465, 21.133], [-8.74, -9.52, 21.134], [-4.741, -2.734, 21.145], [-10.094, -7.275, 21.14], [-6.087, -9.538, 21.134], [-2.082, -2.754, 21.137], [-6.09, -0.483, 21.14], [-6.088, -5.015, 21.15], [-7.43, -2.764, 21.145], [-3.434, -5.027, 21.152], [-3.429, -9.549, 21.139], [-7.428, -7.29, 21.143], [-3.426, -0.496, 21.136]]}, "structure_relaxed_in_r2scan": {"lattice_angstrom": [[-8.005, 0.0, 0.0], [-4.002, -11.32, 0.0], [-2.025, 3.4, 40.041]], "species": ["Si", "Si", "Si", "Si", "Si", "Si", "Si", "Si", "Mo", "Mo", "Si", "Mo", "Si", "Mo", "Mo", "Si", "Mo", "Mo", "Si", "Si", "Mo", "Si", "Si", "Mo", "Si", "Mo", "Si", "Si", "Si", "Si", "Be", "Be", "Be", "Te", "Te", "Te", "Te", "Te", "Te", "Te", "Te", "Be", "Be", "Be", "Be", "Be", "Be", "Be", "Be", "Te", "Te", "Te", "Te", "Te", "Te", "Te", "Te", "Be", "Be", "Be", "Be", "Te", "Te", "Te", "Te", "Be", "Be", "Be", "Be", "Te", "Te", "Te", "Te", "Be", "Be", "Be", "Be", "Te", "Te", "Te", "Te", "Be", "Be", "Be", "Be", "Te", "Te", "Te", "Te", "Be", "Be", "Be", "Be", "Te", "Te", "Te", "Te", "Be", "Be", "Be", "Be", "Te", "Te", "Te", "Te", "Be", "Be", "Be", "Be", "Te", "Te", "Te", "Te", "Be", "Be", "Be", "Be", "Be", "Be", "Be", "Be", "Te", "Te", "Te", "Te", "Te", "Te", "Te", "Te", "Be", "Be", "Be", "Si", "Si", "Si", "Mo", "Si", "Si", "Si", "Mo", "Si", "Mo", "Si", "Si", "Mo", "Mo", "Si", "Mo", "Mo", "Si", "Mo", "Si", "Mo", "Mo", "Si", "Si", "Si", "Si", "Si", "Si", "Si", "Si", "Si", "Si", "Si", "Si", "Si", "Mo", "Mo", "Mo", "Mo", "Mo", "Si", "Si", "Si", "Si", "Si", "Si", "Si", "Si", "Si", "Si", "Mo", "Mo", "Mo", "Mo", "Mo", "Si", "Si", "Si", "Si", "Si"], "cartesian_positions_angstrom": [[-7.402, -5.029, -16.649], [-4.709, -0.477, -16.626], [-3.412, -2.78, -16.668], [-8.723, -7.27, -16.615], [-7.402, -9.583, -16.607], [-4.709, -5.014, -16.669], [-8.726, -2.76, -16.64], [-7.414, -0.512, -16.611], [-2.054, -5.025, -16.686], [-6.085, -2.771, -16.671], [-4.732, -9.541, -16.6], [-2.051, -0.506, -16.657], [-3.423, -7.31, -16.575], [-6.06, -7.309, -16.638], [-10.086, -9.551, -16.598], [-5.416, -1.67, -14.481], [-4.059, -3.882, -14.546], [-8.083, -6.143, -14.481], [-5.438, -6.099, -14.476], [-2.678, -1.686, -14.41], [-8.068, -10.766, -14.415], [-6.741, -8.434, -14.349], [-9.38, -8.464, -14.362], [-8.042, -1.643, -14.415], [-2.698, -6.053, -14.384], [-4.077, -8.366, -14.309], [-5.428, -10.751, -14.386], [-1.426, -3.939, -14.424], [-6.675, -3.898, -14.385], [-10.715, -10.675, -14.35], [-6.075, -2.61, -12.252], [-10.001, -8.652, -12.031], [-5.983, -8.464, -12.012], [-4.021, -1.113, -12.016], [-8.033, -7.06, -11.855], [-8.129, -1.522, -11.712], [-3.931, -7.213, -11.738], [-1.999, -4.168, -10.084], [-5.977, -4.189, -10.159], [-5.996, -9.899, -10.012], [-9.988, -9.933, -9.973], [-8.04, -5.539, -9.925], [-3.957, -5.499, -9.861], [-7.999, 0.044, -9.911], [-3.983, 0.052, -9.875], [-1.99, -2.877, -8.036], [-5.998, -2.834, -8.053], [-6.006, -8.471, -8.0], [-9.994, -8.459, -7.997], [-7.99, -7.049, -7.997], [-4.007, -7.064, -7.992], [-8.003, -1.428, -7.973], [-3.986, -1.44, -7.984], [-10.006, -9.905, -6.004], [-6.004, -9.905, -6.004], [-6.004, -4.245, -6.004], [-2.001, -4.245, -6.004], [-8.005, -5.66, -6.004], [-4.002, -5.66, -6.004], [-4.002, 0.0, -6.004], [-8.005, 0.0, -6.004], [-8.005, -7.075, -4.002], [-4.002, -7.075, -4.002], [-4.002, -1.415, -4.002], [-8.005, -1.415, -4.002], [-6.004, -2.83, -4.002], [-2.001, -2.83, -4.002], [-6.004, -8.49, -4.002], [-10.006, -8.49, -4.002], [-6.004, -4.245, -2.001], [-2.001, -4.245, -2.001], [-6.004, -9.905, -2.001], [-10.006, -9.905, -2.001], [-4.002, 0.0, -2.001], [-8.005, 0.0, -2.001], [-4.002, -5.66, -2.001], [-8.005, -5.66, -2.001], [-4.002, -1.415, 0.0], [-8.005, -1.415, 0.0], [-4.002, -7.075, 0.0], [-8.005, -7.075, 0.0], [-6.004, -8.49, 0.0], [-10.006, -8.49, 0.0], [-2.001, -2.83, 0.0], [-6.004, -2.83, 0.0], [-6.004, -9.905, 2.001], [-10.006, -9.905, 2.001], [-2.001, -4.245, 2.001], [-6.004, -4.245, 2.001], [-4.002, -5.66, 2.001], [-8.005, -5.66, 2.001], [0.0, 0.0, 2.001], [-4.002, 0.0, 2.001], [-4.002, -7.075, 4.002], [-8.005, -7.075, 4.002], [-8.005, -1.415, 4.002], [-4.002, -1.415, 4.002], [-2.001, -2.83, 4.002], [-6.004, -2.83, 4.002], [-10.006, -8.49, 4.002], [-6.004, -8.49, 4.002], [-2.001, -4.245, 6.004], [-6.004, -4.245, 6.004], [-10.006, -9.905, 6.004], [-6.004, -9.905, 6.004], [0.0, 0.0, 6.004], [-4.002, 0.0, 6.004], [-8.005, -5.66, 6.004], [-4.002, -5.66, 6.004], [-7.99, -1.44, 7.983], [-4.004, -1.429, 7.971], [-8.012, -7.063, 7.991], [-3.991, -7.049, 7.996], [-5.995, -8.458, 7.995], [-10.011, -8.47, 7.998], [-1.998, -2.835, 8.053], [-5.995, -2.878, 8.036], [-7.986, 0.054, 9.871], [-4.002, 0.046, 9.906], [-7.965, -5.499, 9.86], [-4.044, -5.539, 9.923], [-5.989, -9.936, 9.967], [-10.001, -9.896, 10.011], [-6.007, -4.168, 10.084], [-1.982, -4.19, 10.159], [-7.931, -7.216, 11.732], [-4.139, -1.521, 11.705], [-4.038, -7.063, 11.849], [-8.037, -1.111, 12.013], [-9.988, -8.461, 12.015], [-6.0, -8.658, 12.024], [-2.087, -2.611, 12.248], [-6.735, -10.676, 14.341], [-2.697, -3.902, 14.382], [-5.454, -3.943, 14.416], [-8.106, -8.364, 14.304], [-9.452, -10.749, 14.373], [-6.724, -6.056, 14.373], [-5.399, -8.463, 14.358], [-4.061, -1.647, 14.406], [-10.764, -8.429, 14.344], [-4.091, -10.763, 14.405], [-6.702, -1.69, 14.398], [-9.463, -6.102, 14.473], [-4.103, -6.145, 14.476], [-8.085, -3.886, 14.541], [-1.435, -1.673, 14.474], [-6.107, -9.548, 16.591], [-10.086, -7.308, 16.636], [-7.448, -7.307, 16.57], [-6.077, -0.506, 16.644], [-8.757, -9.538, 16.592], [-2.108, -2.772, 16.664], [-6.08, -5.027, 16.678], [-3.434, -0.511, 16.6], [-4.749, -2.763, 16.63], [-8.736, -5.017, 16.665], [-3.421, -9.58, 16.599], [-4.744, -7.269, 16.613], [-7.439, -2.783, 16.66], [-0.73, -0.475, 16.615], [-3.426, -5.032, 16.647], [-6.745, -6.154, 18.899], [-10.751, -8.405, 18.886], [-6.743, -1.617, 18.894], [-6.747, -10.668, 18.876], [-2.752, -3.886, 18.91], [-8.089, -8.425, 18.877], [-4.093, -10.682, 18.873], [-8.096, -3.897, 18.9], [-4.086, -1.63, 18.895], [-4.089, -6.167, 18.903], [-5.43, -3.913, 18.902], [-9.44, -6.181, 18.897], [-9.431, -10.701, 18.868], [-5.437, -8.437, 18.874], [-1.434, -1.641, 18.891], [-8.751, -5.015, 21.157], [-4.748, -7.276, 21.154], [-0.749, -0.482, 21.125], [-8.743, -9.535, 21.124], [-4.744, -2.756, 21.146], [-10.099, -7.288, 21.156], [-6.082, -9.554, 21.134], [-2.084, -2.77, 21.141], [-6.096, -0.492, 21.133], [-6.091, -5.032, 21.159], [-7.437, -2.782, 21.15], [-3.438, -5.045, 21.165], [-3.435, -9.561, 21.135], [-7.433, -7.31, 21.152], [-3.426, -0.509, 21.134]]}}, {"contact_face": "(110)", "contact_strains_percent": [2.4, -0.0], "area_angstrom2": 90.6, "formula": "Be52Mo30Si60Te56", "electron_barrier_eV": 1.81, "hole_barrier_eV": 0.6, "interface_energy_J_per_m2": 1.93, "rough_electron_barriers_at_the_semiconductors_upper_and_lower_faces_from_the_field_in_its_middle_eV": [1.68, 1.95], "k_mesh": [4, 2, 1], "largest_force_eV_per_angstrom": 0.082, "relaxation_settled": true, "thickest_mixed_layer_angstrom": 0.0, "contact_atoms": 90, "contact_atoms_over_3.6_angstrom_from_the_semiconductors": 63, "structure_from_the_learned_potential": {"lattice_angstrom": [[-8.005, 0.0, 0.0], [-4.002, -11.32, 0.0], [1.185, 3.334, 41.92]], "species": ["Si", "Si", "Si", "Si", "Si", "Si", "Mo", "Si", "Mo", "Si", "Mo", "Mo", "Si", "Si", "Mo", "Si", "Mo", "Si", "Si", "Si", "Mo", "Mo", "Si", "Mo", "Mo", "Si", "Si", "Si", "Si", "Si", "Te", "Te", "Be", "Te", "Te", "Te", "Te", "Be", "Te", "Te", "Be", "Be", "Be", "Te", "Be", "Be", "Te", "Te", "Te", "Be", "Be", "Be", "Be", "Be", "Be", "Te", "Te", "Te", "Te", "Te", "Te", "Te", "Te", "Be", "Be", "Be", "Be", "Te", "Te", "Te", "Te", "Be", "Be", "Be", "Be", "Te", "Te", "Te", "Te", "Be", "Be", "Be", "Be", "Te", "Te", "Te", "Te", "Be", "Be", "Be", "Be", "Te", "Te", "Te", "Te", "Be", "Be", "Be", "Be", "Te", "Te", "Te", "Te", "Be", "Be", "Be", "Be", "Te", "Te", "Te", "Te", "Be", "Be", "Be", "Be", "Te", "Te", "Te", "Te", "Be", "Be", "Be", "Be", "Be", "Be", "Be", "Be", "Te", "Te", "Te", "Te", "Te", "Te", "Te", "Be", "Be", "Be", "Te", "Si", "Si", "Si", "Si", "Si", "Si", "Mo", "Mo", "Si", "Mo", "Mo", "Si", "Mo", "Si", "Si", "Mo", "Si", "Mo", "Mo", "Mo", "Si", "Si", "Mo", "Si", "Si", "Si", "Si", "Si", "Si", "Si", "Mo", "Mo", "Mo", "Mo", "Mo", "Si", "Si", "Si", "Si", "Si", "Si", "Si", "Si", "Si", "Si", "Mo", "Mo", "Mo", "Mo", "Mo", "Si", "Si", "Si", "Si", "Si", "Si", "Si", "Si", "Si", "Si"], "cartesian_positions_angstrom": [[-11.072, -8.979, -18.65], [-8.469, -8.977, -18.65], [-3.065, -4.449, -18.626], [-8.466, -4.45, -18.629], [-3.065, 0.064, -18.565], [-0.456, 0.066, -18.564], [-1.759, -2.199, -18.602], [-4.452, -2.18, -18.534], [-9.768, -6.708, -18.605], [-7.077, -2.18, -18.528], [-5.764, 0.077, -18.599], [-5.769, -8.977, -18.582], [-7.073, -6.716, -18.514], [-4.461, -6.715, -18.521], [-5.767, -4.455, -18.557], [-4.322, -8.975, -16.453], [-9.776, -8.978, -16.452], [-7.224, -8.968, -16.447], [-4.325, -4.454, -16.422], [-7.216, -4.443, -16.421], [-5.762, -11.227, -16.399], [-1.767, -4.446, -16.381], [-4.416, 0.036, -16.354], [-5.764, -6.719, -16.328], [-5.745, -2.19, -16.333], [-7.101, 0.022, -16.328], [-3.035, -2.148, -16.295], [-3.044, -6.738, -16.285], [-8.499, -6.736, -16.272], [-8.482, -2.142, -16.278], [-5.781, -9.132, -14.305], [-5.779, -4.374, -14.267], [-5.389, -0.753, -14.183], [-9.868, -9.779, -13.844], [-1.883, -4.432, -13.757], [-4.047, -1.442, -12.145], [-8.005, -1.354, -12.164], [-1.951, -2.808, -12.02], [-7.973, -6.941, -12.052], [-3.932, -6.945, -12.02], [-9.949, -8.34, -11.858], [-5.951, -8.208, -11.777], [-6.072, -2.621, -11.647], [-6.001, -9.926, -10.065], [-4.029, 0.008, -10.086], [-7.99, -0.03, -10.086], [-10.008, -9.903, -9.994], [-1.991, -4.196, -9.976], [-6.0, -4.272, -9.95], [-8.026, -5.66, -10.008], [-3.955, -5.652, -9.996], [-6.006, -8.505, -8.025], [-10.005, -8.494, -7.993], [-6.002, -2.81, -7.987], [-1.994, -2.805, -7.989], [-3.998, -1.394, -8.033], [-8.0, -1.396, -8.018], [-8.006, -7.082, -8.0], [-4.0, -7.084, -7.996], [-10.006, -9.905, -6.004], [-6.004, -9.905, -6.004], [-6.004, -4.245, -6.004], [-2.001, -4.245, -6.004], [-8.005, -5.66, -6.004], [-4.002, -5.66, -6.004], [-4.002, 0.0, -6.004], [-8.005, 0.0, -6.004], [-8.005, -7.075, -4.002], [-4.002, -7.075, -4.002], [-4.002, -1.415, -4.002], [-8.005, -1.415, -4.002], [-6.004, -2.83, -4.002], [-2.001, -2.83, -4.002], [-6.004, -8.49, -4.002], [-10.006, -8.49, -4.002], [-6.004, -4.245, -2.001], [-2.001, -4.245, -2.001], [-6.004, -9.905, -2.001], [-10.006, -9.905, -2.001], [-4.002, 0.0, -2.001], [-8.005, 0.0, -2.001], [-4.002, -5.66, -2.001], [-8.005, -5.66, -2.001], [-4.002, -1.415, 0.0], [-8.005, -1.415, 0.0], [-4.002, -7.075, 0.0], [-8.005, -7.075, 0.0], [-6.004, -8.49, 0.0], [-10.006, -8.49, 0.0], [-2.001, -2.83, 0.0], [-6.004, -2.83, 0.0], [-6.004, -9.905, 2.001], [-10.006, -9.905, 2.001], [-2.001, -4.245, 2.001], [-6.004, -4.245, 2.001], [-4.002, -5.66, 2.001], [-8.005, -5.66, 2.001], [0.0, 0.0, 2.001], [-4.002, 0.0, 2.001], [-4.002, -7.075, 4.002], [-8.005, -7.075, 4.002], [-8.005, -1.415, 4.002], [-4.002, -1.415, 4.002], [-2.001, -2.83, 4.002], [-6.004, -2.83, 4.002], [-10.006, -8.49, 4.002], [-6.004, -8.49, 4.002], [-2.001, -4.245, 6.004], [-6.004, -4.245, 6.004], [-10.006, -9.905, 6.004], [-6.004, -9.905, 6.004], [0.0, 0.0, 6.004], [-4.002, 0.0, 6.004], [-8.005, -5.66, 6.004], [-4.002, -5.66, 6.004], [-7.983, -1.434, 7.988], [-4.003, -7.074, 7.989], [-8.02, -7.105, 7.997], [-4.013, -1.404, 8.0], [-6.001, -8.486, 7.997], [-2.003, -2.806, 8.002], [-10.024, -8.513, 8.046], [-6.0, -2.884, 8.04], [-4.064, -5.473, 9.833], [-7.993, 0.014, 9.89], [-7.985, -5.589, 9.91], [-4.012, 0.013, 10.01], [-5.968, -9.951, 9.999], [-1.976, -4.211, 10.012], [-6.071, -4.18, 10.069], [-10.038, -9.921, 10.152], [-7.888, -7.28, 11.759], [-4.206, -1.594, 11.778], [-3.993, -6.871, 11.816], [-5.769, -8.535, 11.972], [-2.199, -2.86, 12.071], [-10.027, -8.426, 12.168], [-8.374, -1.128, 12.194], [-9.851, -10.18, 14.198], [-3.254, -3.435, 14.278], [-5.862, -3.416, 14.298], [-7.3, -10.168, 14.313], [-7.247, -5.593, 14.329], [-9.867, -5.6, 14.337], [-8.606, -3.336, 14.33], [-4.606, -10.203, 14.333], [-5.918, -7.942, 14.352], [-4.564, -5.677, 14.39], [-8.613, -7.889, 14.402], [-3.21, -7.947, 14.41], [-4.563, -1.108, 14.442], [-7.099, -1.115, 14.467], [-2.011, -1.088, 14.492], [-0.566, -1.121, 16.572], [-11.277, -10.167, 16.516], [-8.597, -10.156, 16.59], [-4.592, -7.917, 16.581], [-4.584, -3.386, 16.597], [-5.893, -10.168, 16.533], [-1.887, -3.384, 16.531], [-8.579, -5.637, 16.592], [-7.265, -3.384, 16.54], [-3.266, -5.643, 16.552], [-5.896, -5.648, 16.567], [-7.279, -7.904, 16.577], [-9.902, -7.898, 16.603], [-3.292, -1.115, 16.636], [-5.879, -1.112, 16.653], [-8.583, -3.378, 18.825], [-4.58, -1.116, 18.852], [-4.584, -10.175, 18.825], [-8.586, -7.91, 18.84], [-4.581, -5.648, 18.828], [-5.892, -3.383, 18.835], [-1.886, -1.116, 18.835], [-9.901, -10.167, 18.837], [-5.893, -7.912, 18.832], [-9.897, -5.642, 18.818], [-3.268, -3.383, 18.835], [-7.278, -1.114, 18.841], [-7.273, -10.166, 18.834], [-3.277, -7.911, 18.835], [-7.269, -5.643, 18.823], [-8.585, -5.646, 21.061], [-4.581, -3.378, 21.096], [-0.58, -1.118, 21.072], [-8.584, -10.176, 21.096], [-4.581, -7.908, 21.085], [-5.886, -5.644, 21.069], [-1.894, -3.38, 21.078], [-5.887, -1.116, 21.092], [-5.893, -10.172, 21.083], [-9.898, -7.914, 21.083], [-3.275, -5.643, 21.068], [-7.267, -3.38, 21.079], [-3.273, -1.115, 21.091], [-11.272, -10.172, 21.084], [-7.27, -7.913, 21.086]]}, "structure_relaxed_in_r2scan": {"lattice_angstrom": [[-8.005, 0.0, 0.0], [-4.002, -11.32, 0.0], [1.136, 3.288, 41.957]], "species": ["Si", "Si", "Si", "Si", "Si", "Si", "Mo", "Si", "Mo", "Si", "Mo", "Mo", "Si", "Si", "Mo", "Si", "Mo", "Si", "Si", "Si", "Mo", "Mo", "Si", "Mo", "Mo", "Si", "Si", "Si", "Si", "Si", "Te", "Te", "Be", "Te", "Te", "Te", "Te", "Be", "Te", "Te", "Be", "Be", "Be", "Te", "Be", "Be", "Te", "Te", "Te", "Be", "Be", "Be", "Be", "Be", "Be", "Te", "Te", "Te", "Te", "Te", "Te", "Te", "Te", "Be", "Be", "Be", "Be", "Te", "Te", "Te", "Te", "Be", "Be", "Be", "Be", "Te", "Te", "Te", "Te", "Be", "Be", "Be", "Be", "Te", "Te", "Te", "Te", "Be", "Be", "Be", "Be", "Te", "Te", "Te", "Te", "Be", "Be", "Be", "Be", "Te", "Te", "Te", "Te", "Be", "Be", "Be", "Be", "Te", "Te", "Te", "Te", "Be", "Be", "Be", "Be", "Te", "Te", "Te", "Te", "Be", "Be", "Be", "Be", "Be", "Be", "Be", "Be", "Te", "Te", "Te", "Te", "Te", "Te", "Te", "Be", "Be", "Be", "Te", "Si", "Si", "Si", "Si", "Si", "Si", "Mo", "Mo", "Si", "Mo", "Mo", "Si", "Mo", "Si", "Si", "Mo", "Si", "Mo", "Mo", "Mo", "Si", "Si", "Mo", "Si", "Si", "Si", "Si", "Si", "Si", "Si", "Mo", "Mo", "Mo", "Mo", "Mo", "Si", "Si", "Si", "Si", "Si", "Si", "Si", "Si", "Si", "Si", "Mo", "Mo", "Mo", "Mo", "Mo", "Si", "Si", "Si", "Si", "Si", "Si", "Si", "Si", "Si", "Si"], "cartesian_positions_angstrom": [[-11.062, -8.944, -18.659], [-8.452, -8.943, -18.656], [-3.054, -4.412, -18.647], [-8.448, -4.416, -18.649], [-3.056, 0.099, -18.598], [-0.436, 0.102, -18.588], [-1.744, -2.182, -18.63], [-4.439, -2.135, -18.563], [-9.756, -6.652, -18.633], [-7.059, -2.129, -18.559], [-5.752, 0.109, -18.624], [-5.76, -8.939, -18.6], [-7.058, -6.676, -18.551], [-4.454, -6.676, -18.556], [-5.753, -4.41, -18.594], [-4.318, -8.923, -16.468], [-9.767, -8.929, -16.51], [-7.212, -8.927, -16.446], [-4.331, -4.408, -16.471], [-7.178, -4.392, -16.464], [-5.753, -11.211, -16.463], [-1.752, -4.41, -16.392], [-4.417, 0.087, -16.367], [-5.755, -6.654, -16.36], [-5.725, -2.159, -16.371], [-7.078, 0.062, -16.287], [-3.002, -2.093, -16.333], [-3.022, -6.707, -16.357], [-8.493, -6.705, -16.342], [-8.491, -2.088, -16.322], [-5.764, -9.158, -14.321], [-5.752, -4.377, -14.301], [-5.338, -0.801, -14.228], [-9.922, -9.861, -13.888], [-1.921, -4.462, -13.766], [-4.067, -1.48, -12.127], [-8.048, -1.389, -12.14], [-1.981, -2.836, -11.975], [-7.993, -6.975, -12.03], [-3.932, -6.975, -11.996], [-9.964, -8.383, -11.876], [-5.962, -8.202, -11.723], [-6.104, -2.601, -11.56], [-6.008, -9.94, -10.052], [-4.034, -0.004, -10.074], [-8.006, -0.048, -10.07], [-10.019, -9.925, -10.003], [-2.005, -4.219, -9.959], [-6.014, -4.297, -9.932], [-8.04, -5.675, -9.992], [-3.962, -5.664, -9.978], [-6.012, -8.509, -8.018], [-10.011, -8.506, -7.999], [-6.007, -2.816, -7.979], [-1.999, -2.812, -7.987], [-4.003, -1.402, -8.03], [-8.006, -1.403, -8.008], [-8.015, -7.093, -7.994], [-4.006, -7.092, -7.99], [-10.006, -9.905, -6.004], [-6.004, -9.905, -6.004], [-6.004, -4.245, -6.004], [-2.001, -4.245, -6.004], [-8.005, -5.66, -6.004], [-4.002, -5.66, -6.004], [-4.002, 0.0, -6.004], [-8.005, 0.0, -6.004], [-8.005, -7.075, -4.002], [-4.002, -7.075, -4.002], [-4.002, -1.415, -4.002], [-8.005, -1.415, -4.002], [-6.004, -2.83, -4.002], [-2.001, -2.83, -4.002], [-6.004, -8.49, -4.002], [-10.006, -8.49, -4.002], [-6.004, -4.245, -2.001], [-2.001, -4.245, -2.001], [-6.004, -9.905, -2.001], [-10.006, -9.905, -2.001], [-4.002, 0.0, -2.001], [-8.005, 0.0, -2.001], [-4.002, -5.66, -2.001], [-8.005, -5.66, -2.001], [-4.002, -1.415, 0.0], [-8.005, -1.415, 0.0], [-4.002, -7.075, 0.0], [-8.005, -7.075, 0.0], [-6.004, -8.49, 0.0], [-10.006, -8.49, 0.0], [-2.001, -2.83, 0.0], [-6.004, -2.83, 0.0], [-6.004, -9.905, 2.001], [-10.006, -9.905, 2.001], [-2.001, -4.245, 2.001], [-6.004, -4.245, 2.001], [-4.002, -5.66, 2.001], [-8.005, -5.66, 2.001], [0.0, 0.0, 2.001], [-4.002, 0.0, 2.001], [-4.002, -7.075, 4.002], [-8.005, -7.075, 4.002], [-8.005, -1.415, 4.002], [-4.002, -1.415, 4.002], [-2.001, -2.83, 4.002], [-6.004, -2.83, 4.002], [-10.006, -8.49, 4.002], [-6.004, -8.49, 4.002], [-2.001, -4.245, 6.004], [-6.004, -4.245, 6.004], [-10.006, -9.905, 6.004], [-6.004, -9.905, 6.004], [0.0, 0.0, 6.004], [-4.002, 0.0, 6.004], [-8.005, -5.66, 6.004], [-4.002, -5.66, 6.004], [-7.957, -1.419, 7.999], [-3.977, -7.077, 7.984], [-7.993, -7.106, 7.991], [-3.984, -1.394, 8.002], [-5.975, -8.481, 7.992], [-1.974, -2.794, 7.994], [-9.997, -8.514, 8.044], [-5.967, -2.866, 8.027], [-4.0, -5.487, 9.821], [-7.958, 0.076, 9.872], [-7.912, -5.582, 9.875], [-3.956, 0.01, 10.021], [-5.942, -9.909, 10.01], [-1.914, -4.23, 9.977], [-5.993, -4.165, 10.051], [-9.967, -9.892, 10.164], [-7.73, -7.187, 11.84], [-4.11, -1.614, 11.795], [-3.917, -6.848, 11.834], [-5.587, -8.573, 12.046], [-2.115, -3.048, 12.095], [-9.897, -8.327, 12.162], [-8.475, -1.103, 12.243], [-9.906, -10.18, 14.242], [-3.313, -3.432, 14.242], [-5.869, -3.447, 14.317], [-7.354, -10.161, 14.351], [-7.301, -5.59, 14.17], [-9.911, -5.613, 14.364], [-8.677, -3.347, 14.322], [-4.671, -10.188, 14.356], [-5.944, -7.948, 14.375], [-4.568, -5.675, 14.411], [-8.658, -7.941, 14.402], [-3.246, -7.966, 14.382], [-4.613, -1.123, 14.46], [-7.16, -1.099, 14.482], [-2.067, -1.11, 14.507], [-0.61, -1.129, 16.59], [-11.325, -10.167, 16.538], [-8.644, -10.18, 16.609], [-4.625, -7.923, 16.615], [-4.622, -3.388, 16.61], [-5.933, -10.173, 16.548], [-1.928, -3.396, 16.519], [-8.608, -5.655, 16.588], [-7.305, -3.408, 16.551], [-3.307, -5.646, 16.562], [-5.932, -5.662, 16.538], [-7.318, -7.922, 16.575], [-9.943, -7.913, 16.602], [-3.328, -1.129, 16.64], [-5.926, -1.128, 16.65], [-8.62, -3.386, 18.835], [-4.617, -1.125, 18.861], [-4.621, -10.184, 18.847], [-8.62, -7.918, 18.851], [-4.617, -5.652, 18.846], [-5.932, -3.394, 18.828], [-1.926, -1.126, 18.845], [-9.942, -10.175, 18.848], [-5.932, -7.916, 18.836], [-9.93, -5.65, 18.816], [-3.3, -3.395, 18.838], [-7.311, -1.126, 18.848], [-7.307, -10.175, 18.839], [-3.307, -7.919, 18.842], [-7.301, -5.652, 18.826], [-8.62, -5.646, 21.078], [-4.618, -3.388, 21.099], [-0.615, -1.125, 21.08], [-8.619, -10.186, 21.096], [-4.617, -7.915, 21.099], [-5.926, -5.65, 21.083], [-1.934, -3.387, 21.088], [-5.927, -1.12, 21.098], [-5.934, -10.18, 21.094], [-9.931, -7.917, 21.096], [-3.308, -5.652, 21.081], [-7.299, -3.388, 21.085], [-3.306, -1.12, 21.096], [-11.302, -10.182, 21.096], [-7.307, -7.919, 21.101]]}}, {"contact_face": "(001)", "contact_strains_percent": [2.1, -3.8], "area_angstrom2": 90.6, "formula": "Be51Mo36Si71Te53", "electron_barrier_eV": 1.7, "hole_barrier_eV": 0.71, "interface_energy_J_per_m2": 2.14, "rough_electron_barriers_at_the_semiconductors_upper_and_lower_faces_from_the_field_in_its_middle_eV": [1.88, 1.52], "k_mesh": [4, 4, 1], "largest_force_eV_per_angstrom": 0.078, "relaxation_settled": true, "thickest_mixed_layer_angstrom": 0.0, "contact_atoms": 107, "contact_atoms_over_3.6_angstrom_from_the_semiconductors": 86, "structure_from_the_learned_potential": {"lattice_angstrom": [[8.005, 5.66, 0.0], [-8.005, 5.66, 0.0], [-6.461, -0.692, 42.998]], "species": ["Si", "Si", "Si", "Si", "Si", "Si", "Si", "Si", "Si", "Mo", "Mo", "Mo", "Mo", "Mo", "Mo", "Mo", "Mo", "Mo", "Si", "Si", "Si", "Si", "Si", "Si", "Si", "Si", "Te", "Be", "Be", "Be", "Be", "Te", "Te", "Te", "Te", "Te", "Te", "Be", "Te", "Te", "Be", "Be", "Be", "Be", "Be", "Be", "Be", "Te", "Te", "Te", "Te", "Te", "Te", "Te", "Te", "Be", "Be", "Be", "Be", "Te", "Te", "Te", "Te", "Be", "Be", "Be", "Be", "Te", "Te", "Te", "Te", "Be", "Be", "Be", "Be", "Te", "Te", "Te", "Te", "Be", "Be", "Be", "Be", "Te", "Te", "Te", "Te", "Be", "Be", "Be", "Be", "Te", "Te", "Te", "Te", "Be", "Be", "Be", "Be", "Te", "Te", "Te", "Te", "Be", "Be", "Be", "Be", "Te", "Te", "Te", "Te", "Be", "Be", "Be", "Be", "Be", "Be", "Be", "Be", "Te", "Te", "Te", "Te", "Te", "Te", "Te", "Be", "Be", "Be", "Te", "Si", "Si", "Si", "Si", "Si", "Si", "Si", "Si", "Si", "Mo", "Mo", "Mo", "Mo", "Mo", "Mo", "Mo", "Mo", "Mo", "Si", "Si", "Si", "Si", "Si", "Si", "Si", "Si", "Si", "Si", "Si", "Si", "Si", "Si", "Si", "Si", "Si", "Si", "Mo", "Mo", "Mo", "Mo", "Mo", "Mo", "Mo", "Mo", "Mo", "Si", "Si", "Si", "Si", "Si", "Si", "Si", "Si", "Si", "Si", "Si", "Si", "Si", "Si", "Si", "Si", "Si", "Si", "Mo", "Mo", "Mo", "Mo", "Mo", "Mo", "Mo", "Mo", "Mo", "Si", "Si", "Si", "Si", "Si", "Si", "Si", "Si", "Si"], "cartesian_positions_angstrom": [[4.098, 5.1, -16.996], [-4.791, 3.844, -16.995], [-0.336, 4.469, -16.988], [-7.467, 5.724, -16.983], [-3.013, 6.353, -16.968], [-1.249, 8.868, -16.962], [2.303, 2.591, -16.941], [-2.128, 1.955, -16.934], [1.439, 6.984, -16.929], [0.984, 9.184, -15.746], [-3.49, 8.553, -15.741], [-2.55, 4.164, -15.726], [0.087, 2.251, -15.709], [1.881, 4.805, -15.712], [6.304, 5.406, -15.713], [3.668, 7.299, -15.701], [-0.777, 6.669, -15.694], [-5.253, 6.039, -15.686], [-4.791, 3.81, -14.473], [-0.29, 4.465, -14.457], [4.095, 5.102, -14.434], [-7.523, 5.665, -14.414], [-1.261, 8.864, -14.367], [2.252, 2.597, -14.306], [-2.133, 1.94, -14.253], [1.477, 7.123, -14.189], [-3.015, 6.42, -13.98], [-1.793, 8.823, -12.099], [2.095, 2.923, -12.084], [-2.059, 2.589, -12.058], [1.792, 8.169, -12.048], [4.09, 4.359, -11.895], [-0.088, 4.077, -11.881], [-4.151, 3.843, -11.869], [0.224, 10.113, -11.854], [-1.995, 7.128, -10.174], [-5.925, 7.15, -10.054], [-4.016, 5.654, -10.085], [1.913, 6.978, -9.953], [6.026, 7.045, -9.947], [-0.086, 5.636, -9.978], [4.005, 5.723, -9.902], [-7.913, 5.763, -9.87], [-1.995, 8.458, -8.051], [1.996, 8.478, -8.005], [2.024, 2.844, -8.0], [-2.013, 2.834, -7.987], [-4.005, 4.261, -8.039], [-0.018, 4.226, -7.99], [0.014, 9.894, -7.986], [4.021, 4.235, -7.983], [2.001, 7.075, -6.004], [-2.001, 7.075, -6.004], [-2.001, 1.415, -6.004], [2.001, 1.415, -6.004], [-4.002, 5.66, -6.004], [-8.005, 5.66, -6.004], [0.0, 5.66, -6.004], [4.002, 5.66, -6.004], [-4.002, 4.245, -4.002], [0.0, 9.905, -4.002], [0.0, 4.245, -4.002], [4.002, 4.245, -4.002], [-2.001, 8.49, -4.002], [2.001, 2.83, -4.002], [2.001, 8.49, -4.002], [-2.001, 2.83, -4.002], [-2.001, 7.075, -2.001], [2.001, 1.415, -2.001], [2.001, 7.075, -2.001], [-2.001, 1.415, -2.001], [0.0, 0.0, -2.001], [4.002, 5.66, -2.001], [-4.002, 5.66, -2.001], [0.0, 5.66, -2.001], [0.0, 9.905, 0.0], [4.002, 4.245, 0.0], [-4.002, 4.245, 0.0], [0.0, 4.245, 0.0], [2.001, 2.83, 0.0], [-2.001, 2.83, 0.0], [-2.001, 8.49, 0.0], [2.001, 8.49, 0.0], [2.001, 1.415, 2.001], [-2.001, 1.415, 2.001], [-2.001, 7.075, 2.001], [2.001, 7.075, 2.001], [4.002, 5.66, 2.001], [0.0, 5.66, 2.001], [-8.005, 5.66, 2.001], [-4.002, 5.66, 2.001], [4.002, 4.245, 4.002], [0.0, 4.245, 4.002], [0.0, 9.905, 4.002], [-4.002, 4.245, 4.002], [-2.001, 2.83, 4.002], [2.001, 8.49, 4.002], [2.001, 2.83, 4.002], [-2.001, 8.49, 4.002], [-2.001, 1.415, 6.004], [2.001, 7.075, 6.004], [2.001, 1.415, 6.004], [-2.001, 7.075, 6.004], [0.0, 5.66, 6.004], [-4.002, 5.66, 6.004], [4.002, 5.66, 6.004], [0.0, 0.0, 6.004], [0.006, 4.224, 7.968], [4.008, 4.239, 7.999], [-4.008, 4.249, 8.004], [-0.01, 9.907, 8.019], [-1.996, 2.851, 7.978], [1.985, 8.507, 7.994], [2.015, 2.82, 8.027], [-2.013, 8.425, 8.083], [-0.103, 5.717, 9.896], [3.985, 5.771, 9.918], [0.01, 11.368, 9.978], [-3.968, 5.712, 9.989], [1.921, 7.054, 9.946], [6.031, 7.093, 9.963], [-5.961, 7.117, 10.107], [-2.016, 7.113, 10.138], [0.014, 4.191, 11.824], [-4.052, 3.985, 11.838], [4.214, 4.405, 11.863], [-1.955, 2.739, 12.013], [2.195, 3.078, 12.024], [1.914, 8.261, 12.042], [0.211, 10.079, 12.1], [1.684, 7.27, 14.164], [-1.947, 2.189, 14.212], [2.479, 2.8, 14.246], [4.26, 5.361, 14.298], [-0.121, 4.731, 14.363], [-7.285, 5.922, 14.366], [-2.831, 6.579, 14.373], [-4.525, 4.112, 14.393], [-0.99, 9.181, 14.395], [-0.578, 6.943, 15.596], [-3.253, 8.803, 15.627], [3.868, 7.551, 15.637], [-5.043, 6.286, 15.637], [0.29, 2.504, 15.646], [2.079, 5.038, 15.642], [6.512, 5.668, 15.657], [-2.34, 4.407, 15.678], [1.221, 9.432, 15.693], [1.641, 7.223, 16.858], [2.522, 2.838, 16.866], [-1.924, 2.209, 16.88], [-2.798, 6.613, 16.896], [4.301, 5.34, 16.897], [-0.126, 4.722, 16.911], [-7.255, 5.979, 16.922], [-1.033, 9.123, 16.921], [-4.573, 4.085, 16.933], [6.525, 5.67, 18.214], [0.302, 2.518, 18.21], [2.086, 5.035, 18.204], [1.199, 9.427, 18.221], [-5.03, 6.299, 18.212], [-3.264, 8.807, 18.203], [3.862, 7.543, 18.211], [-2.355, 4.403, 18.217], [-0.573, 6.923, 18.204], [-1.032, 9.12, 19.514], [-7.255, 5.978, 19.518], [2.527, 2.833, 19.518], [1.639, 7.233, 19.521], [-4.584, 4.092, 19.52], [-2.805, 6.61, 19.511], [4.304, 5.346, 19.516], [-1.92, 2.204, 19.524], [-0.138, 4.722, 19.515], [6.53, 5.663, 20.802], [0.304, 2.519, 20.802], [2.084, 5.034, 20.8], [1.195, 9.436, 20.801], [-5.03, 6.294, 20.802], [-3.254, 8.808, 20.798], [3.863, 7.549, 20.803], [-2.362, 4.407, 20.8], [-0.583, 6.922, 20.801], [-1.028, 9.123, 22.127], [-7.254, 5.978, 22.126], [2.528, 2.834, 22.125], [1.64, 7.236, 22.125], [-4.586, 4.092, 22.127], [-2.806, 6.609, 22.124], [4.306, 5.35, 22.127], [-1.92, 2.204, 22.125], [-0.14, 4.72, 22.126], [-0.585, 6.922, 23.402], [1.195, 9.438, 23.413], [-5.029, 6.294, 23.402], [2.082, 5.034, 23.41], [3.858, 7.55, 23.408], [-2.365, 4.408, 23.406], [-3.252, 8.811, 23.412], [6.53, 5.662, 23.406], [0.301, 2.517, 23.406], [-1.022, 9.118, 24.721], [-7.246, 5.984, 24.722], [2.523, 2.823, 24.71], [1.634, 7.233, 24.718], [-4.586, 4.096, 24.718], [-2.805, 6.611, 24.716], [4.306, 5.36, 24.723], [-1.93, 2.197, 24.715], [-0.142, 4.722, 24.715]]}, "structure_relaxed_in_r2scan": {"lattice_angstrom": [[8.005, 5.66, 0.0], [-8.005, 5.66, 0.0], [-6.453, -0.674, 43.035]], "species": ["Si", "Si", "Si", "Si", "Si", "Si", "Si", "Si", "Si", "Mo", "Mo", "Mo", "Mo", "Mo", "Mo", "Mo", "Mo", "Mo", "Si", "Si", "Si", "Si", "Si", "Si", "Si", "Si", "Te", "Be", "Be", "Be", "Be", "Te", "Te", "Te", "Te", "Te", "Te", "Be", "Te", "Te", "Be", "Be", "Be", "Be", "Be", "Be", "Be", "Te", "Te", "Te", "Te", "Te", "Te", "Te", "Te", "Be", "Be", "Be", "Be", "Te", "Te", "Te", "Te", "Be", "Be", "Be", "Be", "Te", "Te", "Te", "Te", "Be", "Be", "Be", "Be", "Te", "Te", "Te", "Te", "Be", "Be", "Be", "Be", "Te", "Te", "Te", "Te", "Be", "Be", "Be", "Be", "Te", "Te", "Te", "Te", "Be", "Be", "Be", "Be", "Te", "Te", "Te", "Te", "Be", "Be", "Be", "Be", "Te", "Te", "Te", "Te", "Be", "Be", "Be", "Be", "Be", "Be", "Be", "Be", "Te", "Te", "Te", "Te", "Te", "Te", "Te", "Be", "Be", "Be", "Te", "Si", "Si", "Si", "Si", "Si", "Si", "Si", "Si", "Si", "Mo", "Mo", "Mo", "Mo", "Mo", "Mo", "Mo", "Mo", "Mo", "Si", "Si", "Si", "Si", "Si", "Si", "Si", "Si", "Si", "Si", "Si", "Si", "Si", "Si", "Si", "Si", "Si", "Si", "Mo", "Mo", "Mo", "Mo", "Mo", "Mo", "Mo", "Mo", "Mo", "Si", "Si", "Si", "Si", "Si", "Si", "Si", "Si", "Si", "Si", "Si", "Si", "Si", "Si", "Si", "Si", "Si", "Si", "Mo", "Mo", "Mo", "Mo", "Mo", "Mo", "Mo", "Mo", "Mo", "Si", "Si", "Si", "Si", "Si", "Si", "Si", "Si", "Si"], "cartesian_positions_angstrom": [[4.112, 5.065, -16.988], [-4.803, 3.819, -16.983], [-0.328, 4.433, -16.985], [-7.461, 5.707, -16.968], [-3.017, 6.327, -16.953], [-1.257, 8.854, -16.952], [2.271, 2.582, -16.93], [-2.156, 1.943, -16.934], [1.414, 6.965, -16.936], [0.978, 9.165, -15.753], [-3.503, 8.513, -15.742], [-2.559, 4.149, -15.719], [0.055, 2.214, -15.702], [1.892, 4.801, -15.71], [6.32, 5.41, -15.701], [3.64, 7.259, -15.691], [-0.784, 6.637, -15.673], [-5.262, 6.026, -15.653], [-4.814, 3.766, -14.457], [-0.269, 4.433, -14.47], [4.144, 5.084, -14.424], [-7.497, 5.62, -14.353], [-1.28, 8.844, -14.349], [2.188, 2.565, -14.294], [-2.213, 1.89, -14.217], [1.471, 7.192, -14.125], [-2.976, 6.41, -13.918], [-1.774, 8.831, -12.108], [2.092, 2.93, -12.069], [-2.08, 2.592, -12.052], [1.772, 8.159, -12.026], [4.097, 4.369, -11.901], [-0.096, 4.095, -11.902], [-4.165, 3.864, -11.869], [0.229, 10.129, -11.838], [-1.984, 7.131, -10.159], [-5.925, 7.159, -10.038], [-4.006, 5.678, -10.068], [1.922, 6.98, -9.928], [6.02, 7.05, -9.938], [-0.078, 5.649, -9.966], [4.005, 5.724, -9.899], [-7.916, 5.787, -9.86], [-1.994, 8.465, -8.049], [1.998, 8.489, -7.999], [2.026, 2.851, -7.998], [-2.012, 2.839, -7.986], [-4.001, 4.264, -8.039], [-0.019, 4.226, -7.992], [0.013, 9.901, -7.984], [4.021, 4.236, -7.98], [2.001, 7.075, -6.004], [-2.001, 7.075, -6.004], [-2.001, 1.415, -6.004], [2.001, 1.415, -6.004], [-4.002, 5.66, -6.004], [-8.005, 5.66, -6.004], [0.0, 5.66, -6.004], [4.002, 5.66, -6.004], [-4.002, 4.245, -4.002], [0.0, 9.905, -4.002], [0.0, 4.245, -4.002], [4.002, 4.245, -4.002], [-2.001, 8.49, -4.002], [2.001, 2.83, -4.002], [2.001, 8.49, -4.002], [-2.001, 2.83, -4.002], [-2.001, 7.075, -2.001], [2.001, 1.415, -2.001], [2.001, 7.075, -2.001], [-2.001, 1.415, -2.001], [0.0, 0.0, -2.001], [4.002, 5.66, -2.001], [-4.002, 5.66, -2.001], [0.0, 5.66, -2.001], [0.0, 9.905, 0.0], [4.002, 4.245, 0.0], [-4.002, 4.245, 0.0], [0.0, 4.245, 0.0], [2.001, 2.83, 0.0], [-2.001, 2.83, 0.0], [-2.001, 8.49, 0.0], [2.001, 8.49, 0.0], [2.001, 1.415, 2.001], [-2.001, 1.415, 2.001], [-2.001, 7.075, 2.001], [2.001, 7.075, 2.001], [4.002, 5.66, 2.001], [0.0, 5.66, 2.001], [-8.005, 5.66, 2.001], [-4.002, 5.66, 2.001], [4.002, 4.245, 4.002], [0.0, 4.245, 4.002], [0.0, 9.905, 4.002], [-4.002, 4.245, 4.002], [-2.001, 2.83, 4.002], [2.001, 8.49, 4.002], [2.001, 2.83, 4.002], [-2.001, 8.49, 4.002], [-2.001, 1.415, 6.004], [2.001, 7.075, 6.004], [2.001, 1.415, 6.004], [-2.001, 7.075, 6.004], [0.0, 5.66, 6.004], [-4.002, 5.66, 6.004], [4.002, 5.66, 6.004], [0.0, 0.0, 6.004], [0.003, 4.23, 7.972], [4.009, 4.238, 7.994], [-4.001, 4.256, 8.01], [-0.003, 9.905, 8.006], [-1.994, 2.853, 7.976], [1.997, 8.515, 7.984], [2.013, 2.829, 8.021], [-2.009, 8.439, 8.065], [-0.088, 5.734, 9.881], [4.003, 5.761, 9.907], [0.032, 11.374, 9.945], [-3.95, 5.732, 9.981], [1.936, 7.05, 9.925], [6.037, 7.078, 9.948], [-5.949, 7.116, 10.091], [-2.0, 7.14, 10.119], [-0.001, 4.213, 11.81], [-4.068, 4.0, 11.832], [4.19, 4.413, 11.878], [-1.966, 2.739, 11.985], [2.178, 3.068, 12.0], [1.91, 8.24, 12.021], [0.19, 10.076, 12.091], [1.698, 7.248, 14.132], [-1.96, 2.15, 14.173], [2.413, 2.798, 14.227], [4.258, 5.383, 14.281], [-0.082, 4.707, 14.349], [-7.337, 5.938, 14.343], [-2.842, 6.568, 14.336], [-4.493, 4.086, 14.393], [-0.982, 9.192, 14.389], [-0.554, 6.935, 15.567], [-3.266, 8.809, 15.612], [3.861, 7.544, 15.63], [-5.056, 6.292, 15.605], [0.263, 2.488, 15.64], [2.087, 5.039, 15.616], [6.495, 5.659, 15.642], [-2.324, 4.392, 15.661], [1.229, 9.442, 15.657], [1.64, 7.227, 16.849], [2.512, 2.834, 16.85], [-1.934, 2.195, 16.875], [-2.799, 6.602, 16.857], [4.293, 5.341, 16.894], [-0.118, 4.714, 16.899], [-7.265, 5.976, 16.908], [-1.033, 9.118, 16.902], [-4.561, 4.083, 16.919], [6.522, 5.663, 18.217], [0.299, 2.512, 18.208], [2.084, 5.034, 18.203], [1.197, 9.429, 18.211], [-5.034, 6.296, 18.202], [-3.265, 8.8, 18.191], [3.859, 7.542, 18.213], [-2.354, 4.404, 18.208], [-0.576, 6.916, 18.194], [-1.034, 9.114, 19.51], [-7.258, 5.972, 19.519], [2.525, 2.829, 19.509], [1.638, 7.232, 19.512], [-4.585, 4.09, 19.515], [-2.806, 6.608, 19.504], [4.302, 5.342, 19.517], [-1.922, 2.2, 19.523], [-0.139, 4.721, 19.514], [6.528, 5.658, 20.81], [0.302, 2.517, 20.807], [2.082, 5.03, 20.807], [1.193, 9.433, 20.806], [-5.03, 6.291, 20.805], [-3.255, 8.805, 20.803], [3.86, 7.546, 20.809], [-2.362, 4.404, 20.806], [-0.586, 6.917, 20.806], [-1.03, 9.117, 22.15], [-7.255, 5.974, 22.151], [2.527, 2.83, 22.149], [1.637, 7.232, 22.15], [-4.587, 4.087, 22.151], [-2.809, 6.604, 22.145], [4.304, 5.346, 22.152], [-1.922, 2.202, 22.152], [-0.14, 4.719, 22.15], [-0.582, 6.915, 23.435], [1.191, 9.438, 23.442], [-5.026, 6.288, 23.433], [2.079, 5.032, 23.434], [3.86, 7.542, 23.443], [-2.369, 4.409, 23.432], [-3.251, 8.807, 23.443], [6.529, 5.658, 23.439], [0.301, 2.513, 23.443], [-1.022, 9.122, 24.756], [-7.252, 5.978, 24.754], [2.525, 2.825, 24.749], [1.631, 7.225, 24.758], [-4.58, 4.092, 24.758], [-2.808, 6.602, 24.748], [4.306, 5.357, 24.759], [-1.931, 2.19, 24.754], [-0.139, 4.721, 24.753]]}}, {"contact_face": "(001)", "contact_strains_percent": [4.0, -3.5], "area_angstrom2": 113.3, "formula": "Be67Mo44Si87Te70", "electron_barrier_eV": 1.83, "hole_barrier_eV": 0.58, "interface_energy_J_per_m2": 2.2, "k_mesh": [4, 2, 1], "largest_force_eV_per_angstrom": 0.061, "relaxation_settled": true, "thickest_mixed_layer_angstrom": 0.0, "contact_atoms": 131, "contact_atoms_over_3.6_angstrom_from_the_semiconductors": 106, "structure_from_the_learned_potential": {"lattice_angstrom": [[-8.005, 5.66, 0.0], [-4.002, -11.32, 0.0], [1.854, -5.327, 44.887]], "species": ["Si", "Si", "Si", "Si", "Si", "Si", "Si", "Si", "Si", "Si", "Si", "Mo", "Mo", "Mo", "Mo", "Mo", "Mo", "Mo", "Mo", "Mo", "Mo", "Mo", "Si", "Si", "Si", "Si", "Si", "Si", "Si", "Si", "Si", "Si", "Te", "Te", "Be", "Be", "Be", "Te", "Te", "Te", "Te", "Te", "Te", "Te", "Te", "Be", "Be", "Be", "Be", "Be", "Be", "Be", "Be", "Be", "Be", "Te", "Te", "Te", "Te", "Te", "Te", "Te", "Te", "Te", "Te", "Be", "Be", "Be", "Be", "Be", "Te", "Te", "Te", "Te", "Te", "Be", "Be", "Be", "Be", "Be", "Te", "Te", "Te", "Te", "Te", "Be", "Be", "Be", "Be", "Be", "Te", "Te", "Te", "Te", "Te", "Be", "Be", "Be", "Be", "Be", "Te", "Te", "Te", "Te", "Te", "Be", "Be", "Be", "Be", "Be", "Te", "Te", "Te", "Te", "Te", "Be", "Be", "Be", "Be", "Be", "Te", "Te", "Te", "Te", "Te", "Be", "Be", "Be", "Be", "Be", "Te", "Te", "Te", "Te", "Te", "Be", "Be", "Be", "Be", "Be", "Be", "Be", "Be", "Te", "Te", "Be", "Te", "Te", "Be", "Te", "Be", "Te", "Be", "Be", "Te", "Te", "Be", "Be", "Te", "Te", "Te", "Te", "Te", "Te", "Be", "Be", "Be", "Be", "Te", "Si", "Si", "Si", "Si", "Si", "Si", "Si", "Si", "Si", "Si", "Si", "Mo", "Mo", "Mo", "Mo", "Mo", "Mo", "Mo", "Mo", "Mo", "Mo", "Mo", "Si", "Si", "Si", "Si", "Si", "Si", "Si", "Si", "Si", "Si", "Si", "Si", "Si", "Si", "Si", "Si", "Si", "Si", "Si", "Si", "Si", "Si", "Mo", "Mo", "Mo", "Mo", "Mo", "Mo", "Mo", "Mo", "Mo", "Mo", "Mo", "Si", "Si", "Si", "Si", "Si", "Si", "Si", "Si", "Si", "Si", "Si", "Si", "Si", "Si", "Si", "Si", "Si", "Si", "Si", "Si", "Si", "Si", "Mo", "Mo", "Mo", "Mo", "Mo", "Mo", "Mo", "Mo", "Mo", "Mo", "Mo", "Si", "Si", "Si", "Si", "Si", "Si", "Si", "Si", "Si", "Si", "Si"], "cartesian_positions_angstrom": [[-7.599, 4.168, -16.931], [-7.22, -7.652, -16.93], [-3.956, -0.966, -16.925], [-4.656, -5.614, -16.893], [-9.046, -5.072, -16.898], [-5.405, -10.209, -16.881], [-8.324, -0.47, -16.878], [-6.491, -3.004, -16.865], [-2.114, -3.535, -16.864], [-10.847, -2.51, -16.851], [-5.772, 1.592, -16.855], [-5.427, 3.911, -15.693], [-1.779, -1.222, -15.684], [-6.852, -5.333, -15.661], [-4.292, -3.265, -15.658], [-6.122, -0.699, -15.657], [-5.052, -7.912, -15.637], [-7.955, 1.858, -15.614], [-8.666, -2.78, -15.602], [-3.597, 1.369, -15.59], [-2.483, -5.852, -15.581], [-11.216, -4.838, -15.583], [-7.232, -7.623, -14.416], [-4.696, -5.501, -14.392], [-7.629, 4.176, -14.399], [-1.423, 1.048, -14.377], [-3.953, -0.946, -14.388], [-8.993, -5.239, -14.351], [-8.238, -0.434, -14.305], [-6.426, -3.044, -14.25], [-2.119, -3.521, -14.217], [-5.784, 1.654, -14.178], [-10.914, -2.5, -13.847], [-8.309, -6.852, -12.101], [-5.974, 2.63, -12.05], [-6.165, -2.626, -12.042], [-2.079, -2.906, -12.034], [-4.023, -1.454, -11.829], [-8.004, 4.015, -11.833], [-8.154, -1.28, -11.833], [-1.954, 1.52, -10.18], [-10.028, -4.195, -10.108], [-6.063, -4.224, -10.104], [-2.022, -4.234, -9.979], [-5.929, 1.422, -9.949], [-8.0, 5.757, -9.96], [-3.879, 0.116, -9.934], [-8.087, -5.603, -9.934], [-7.964, 0.101, -9.912], [-4.05, -5.352, -9.544], [-6.026, -8.568, -8.094], [-9.988, -2.899, -8.07], [-6.009, -2.817, -8.02], [-5.99, 2.864, -7.987], [-2.0, -2.791, -7.972], [-7.983, -7.076, -8.004], [-8.003, 4.253, -8.0], [-3.996, -1.403, -7.998], [-8.015, -1.418, -7.997], [-4.014, -7.122, -7.994], [-6.004, -4.245, -6.004], [-6.004, 1.415, -6.004], [-2.001, -4.245, -6.004], [-6.004, -9.905, -6.004], [-10.006, -4.245, -6.004], [-4.002, 0.0, -6.004], [-8.005, -5.66, -6.004], [0.0, 0.0, -6.004], [-4.002, -5.66, -6.004], [-8.005, 0.0, -6.004], [-4.002, -1.415, -4.002], [-8.005, -7.075, -4.002], [-8.005, 4.245, -4.002], [-4.002, -7.075, -4.002], [-8.005, -1.415, -4.002], [-6.004, -8.49, -4.002], [-6.004, -2.83, -4.002], [-10.006, -2.83, -4.002], [-2.001, -2.83, -4.002], [-6.004, 2.83, -4.002], [-6.004, -9.905, -2.001], [-6.004, -4.245, -2.001], [-10.006, -4.245, -2.001], [-2.001, -4.245, -2.001], [-6.004, 1.415, -2.001], [-4.002, -5.66, -2.001], [-4.002, 0.0, -2.001], [-8.005, 0.0, -2.001], [-4.002, -11.32, -2.001], [-8.005, -5.66, -2.001], [-4.002, -7.075, 0.0], [-4.002, -1.415, 0.0], [-8.005, -1.415, 0.0], [-8.005, 4.245, 0.0], [-8.005, -7.075, 0.0], [-2.001, -2.83, 0.0], [-6.004, -8.49, 0.0], [-6.004, 2.83, 0.0], [-10.006, -2.83, 0.0], [-6.004, -2.83, 0.0], [-2.001, -4.245, 2.001], [-6.004, -9.905, 2.001], [-6.004, 1.415, 2.001], [-10.006, -4.245, 2.001], [-6.004, -4.245, 2.001], [-4.002, -11.32, 2.001], [-4.002, -5.66, 2.001], [-8.005, -5.66, 2.001], [-8.005, 0.0, 2.001], [-4.002, 0.0, 2.001], [-8.005, 4.245, 4.002], [-4.002, -7.075, 4.002], [-8.005, -7.075, 4.002], [-8.005, -1.415, 4.002], [-4.002, -1.415, 4.002], [-10.006, -2.83, 4.002], [-2.001, -2.83, 4.002], [-6.004, -2.83, 4.002], [-6.004, 2.83, 4.002], [-6.004, -8.49, 4.002], [-10.006, -4.245, 6.004], [-2.001, -4.245, 6.004], [-6.004, -4.245, 6.004], [-6.004, 1.415, 6.004], [-6.004, -9.905, 6.004], [-8.005, 0.0, 6.004], [-4.002, -11.32, 6.004], [-4.002, 0.0, 6.004], [-8.005, -5.66, 6.004], [-4.002, -5.66, 6.004], [-8.006, -1.421, 7.984], [-4.01, -7.084, 7.999], [-3.999, -1.41, 8.001], [-8.007, 4.255, 8.025], [-8.008, -7.072, 8.032], [-6.008, -2.817, 7.977], [-1.994, -2.818, 7.986], [-10.014, -2.84, 8.003], [-6.009, 2.839, 8.007], [-6.01, -8.501, 8.025], [-7.985, 0.02, 9.959], [-4.025, -5.635, 9.97], [-3.986, 0.003, 10.01], [-1.99, -4.268, 9.949], [-6.023, -4.244, 9.959], [-8.039, -5.657, 10.052], [-10.04, -4.246, 10.008], [-5.983, 1.427, 10.014], [-8.009, 5.591, 10.113], [-1.999, 1.422, 10.055], [-5.984, -2.748, 11.874], [-8.002, -1.424, 11.912], [-10.062, -2.704, 11.91], [-1.879, -2.835, 11.914], [-3.908, -1.486, 11.956], [-4.077, -6.999, 11.996], [-6.041, -8.421, 12.015], [-6.044, 2.868, 12.019], [-8.001, 4.264, 12.168], [-8.073, -7.005, 12.149], [-1.948, -4.414, 13.82], [-6.084, -4.158, 13.836], [-5.933, 1.098, 13.85], [-10.28, -4.026, 13.877], [-4.096, -5.599, 14.013], [-7.986, -0.224, 14.017], [-8.24, -5.326, 14.04], [-3.893, -0.284, 14.062], [-2.236, 1.576, 14.121], [-3.583, -1.34, 16.17], [-7.918, -0.898, 16.198], [-4.223, -6.063, 16.22], [-8.604, -5.568, 16.27], [-10.4, -2.968, 16.305], [-6.096, -3.45, 16.364], [-6.797, -8.186, 16.37], [-1.75, -3.956, 16.378], [-7.169, 3.715, 16.382], [-5.427, 1.189, 16.408], [-1.019, 0.705, 16.41], [-1.378, -1.633, 17.58], [-5.746, -1.142, 17.611], [-10.088, -0.64, 17.619], [-6.43, -5.797, 17.62], [-4.99, 3.469, 17.625], [-10.816, -5.275, 17.625], [-4.613, -8.353, 17.642], [-3.919, -3.706, 17.644], [-8.262, -3.212, 17.653], [-3.21, 0.907, 17.687], [-7.581, 1.43, 17.684], [-3.555, -1.414, 18.847], [-7.914, -0.891, 18.859], [-4.258, -6.026, 18.858], [-8.621, -5.521, 18.863], [-7.195, 3.742, 18.891], [-10.445, -2.961, 18.893], [-6.812, -8.09, 18.909], [-6.093, -3.474, 18.908], [-1.748, -3.976, 18.914], [-0.993, 0.656, 18.918], [-5.384, 1.162, 18.932], [-6.448, -5.783, 20.192], [-5.002, 3.488, 20.2], [-3.188, 0.904, 20.212], [-5.735, -1.151, 20.194], [-8.275, -3.205, 20.197], [-10.81, -5.267, 20.193], [-7.562, 1.42, 20.208], [-10.094, -0.64, 20.193], [-4.63, -8.344, 20.198], [-1.378, -1.656, 20.19], [-3.917, -3.715, 20.197], [-6.095, -3.466, 21.501], [-8.637, -5.527, 21.503], [-6.821, -8.094, 21.504], [-5.372, 1.17, 21.508], [-7.916, -0.891, 21.508], [-10.458, -2.953, 21.501], [-7.189, 3.743, 21.499], [-1.734, -3.973, 21.502], [-4.274, -6.036, 21.504], [-0.997, 0.651, 21.5], [-3.551, -1.404, 21.505], [-6.456, -5.779, 22.782], [-5.002, 3.485, 22.785], [-3.182, 0.912, 22.786], [-5.733, -1.146, 22.781], [-8.276, -3.207, 22.783], [-10.82, -5.264, 22.781], [-7.554, 1.426, 22.786], [-10.098, -0.632, 22.78], [-4.636, -8.35, 22.782], [-1.364, -1.661, 22.779], [-3.913, -3.721, 22.784], [-6.096, -3.463, 24.106], [-8.639, -5.523, 24.107], [-6.822, -8.094, 24.11], [-5.37, 1.171, 24.111], [-7.917, -0.892, 24.101], [-10.459, -2.948, 24.104], [-7.183, 3.742, 24.108], [-1.731, -3.976, 24.108], [-4.278, -6.036, 24.103], [-0.998, 0.655, 24.108], [-3.55, -1.404, 24.1], [-5.736, -1.146, 25.38], [-8.277, -3.211, 25.379], [-6.462, -5.783, 25.394], [-5.001, 3.483, 25.396], [-7.553, 1.43, 25.395], [-10.101, -0.628, 25.379], [-10.819, -5.268, 25.392], [-1.364, -1.662, 25.382], [-3.916, -3.722, 25.378], [-4.64, -8.352, 25.378], [-3.188, 0.915, 25.391], [-6.095, -3.474, 26.692], [-8.634, -5.517, 26.701], [-6.814, -8.092, 26.71], [-5.369, 1.172, 26.698], [-7.92, -0.889, 26.676], [-10.457, -2.952, 26.683], [-7.176, 3.74, 26.695], [-1.74, -3.972, 26.692], [-4.282, -6.033, 26.688], [-0.997, 0.668, 26.681], [-3.553, -1.41, 26.671]]}, "structure_relaxed_in_r2scan": {"lattice_angstrom": [[-8.005, 5.66, 0.0], [-4.002, -11.32, 0.0], [1.846, -5.328, 44.898]], "species": ["Si", "Si", "Si", "Si", "Si", "Si", "Si", "Si", "Si", "Si", "Si", "Mo", "Mo", "Mo", "Mo", "Mo", "Mo", "Mo", "Mo", "Mo", "Mo", "Mo", "Si", "Si", "Si", "Si", "Si", "Si", "Si", "Si", "Si", "Si", "Te", "Te", "Be", "Be", "Be", "Te", "Te", "Te", "Te", "Te", "Te", "Te", "Te", "Be", "Be", "Be", "Be", "Be", "Be", "Be", "Be", "Be", "Be", "Te", "Te", "Te", "Te", "Te", "Te", "Te", "Te", "Te", "Te", "Be", "Be", "Be", "Be", "Be", "Te", "Te", "Te", "Te", "Te", "Be", "Be", "Be", "Be", "Be", "Te", "Te", "Te", "Te", "Te", "Be", "Be", "Be", "Be", "Be", "Te", "Te", "Te", "Te", "Te", "Be", "Be", "Be", "Be", "Be", "Te", "Te", "Te", "Te", "Te", "Be", "Be", "Be", "Be", "Be", "Te", "Te", "Te", "Te", "Te", "Be", "Be", "Be", "Be", "Be", "Te", "Te", "Te", "Te", "Te", "Be", "Be", "Be", "Be", "Be", "Te", "Te", "Te", "Te", "Te", "Be", "Be", "Be", "Be", "Be", "Be", "Be", "Be", "Te", "Te", "Be", "Te", "Te", "Be", "Te", "Be", "Te", "Be", "Be", "Te", "Te", "Be", "Be", "Te", "Te", "Te", "Te", "Te", "Te", "Be", "Be", "Be", "Be", "Te", "Si", "Si", "Si", "Si", "Si", "Si", "Si", "Si", "Si", "Si", "Si", "Mo", "Mo", "Mo", "Mo", "Mo", "Mo", "Mo", "Mo", "Mo", "Mo", "Mo", "Si", "Si", "Si", "Si", "Si", "Si", "Si", "Si", "Si", "Si", "Si", "Si", "Si", "Si", "Si", "Si", "Si", "Si", "Si", "Si", "Si", "Si", "Mo", "Mo", "Mo", "Mo", "Mo", "Mo", "Mo", "Mo", "Mo", "Mo", "Mo", "Si", "Si", "Si", "Si", "Si", "Si", "Si", "Si", "Si", "Si", "Si", "Si", "Si", "Si", "Si", "Si", "Si", "Si", "Si", "Si", "Si", "Si", "Mo", "Mo", "Mo", "Mo", "Mo", "Mo", "Mo", "Mo", "Mo", "Mo", "Mo", "Si", "Si", "Si", "Si", "Si", "Si", "Si", "Si", "Si", "Si", "Si"], "cartesian_positions_angstrom": [[-7.588, 4.141, -16.922], [-7.197, -7.649, -16.908], [-3.952, -0.961, -16.927], [-4.65, -5.61, -16.879], [-9.038, -5.087, -16.87], [-5.396, -10.224, -16.868], [-8.308, -0.472, -16.862], [-6.492, -2.986, -16.846], [-2.099, -3.552, -16.869], [-10.833, -2.509, -16.846], [-5.742, 1.595, -16.848], [-5.405, 3.902, -15.673], [-1.78, -1.267, -15.705], [-6.839, -5.309, -15.601], [-4.27, -3.223, -15.686], [-6.103, -0.685, -15.627], [-5.017, -7.926, -15.67], [-7.923, 1.87, -15.614], [-8.674, -2.779, -15.571], [-3.581, 1.344, -15.545], [-2.472, -5.848, -15.525], [-11.203, -4.827, -15.504], [-7.187, -7.641, -14.409], [-4.666, -5.431, -14.4], [-7.657, 4.186, -14.401], [-1.413, 1.008, -14.358], [-3.944, -0.947, -14.379], [-8.998, -5.252, -14.316], [-8.224, -0.439, -14.298], [-6.37, -3.056, -14.226], [-2.101, -3.537, -14.211], [-5.777, 1.596, -14.142], [-10.973, -2.487, -13.791], [-8.337, -6.852, -12.135], [-6.009, 2.588, -12.042], [-6.117, -2.644, -12.021], [-2.078, -2.922, -12.017], [-4.001, -1.43, -11.829], [-8.014, 4.027, -11.835], [-8.104, -1.281, -11.85], [-1.975, 1.528, -10.155], [-10.049, -4.178, -10.102], [-6.076, -4.244, -10.109], [-2.023, -4.256, -9.979], [-5.937, 1.416, -9.933], [-8.02, 5.775, -9.952], [-3.891, 0.115, -9.916], [-8.118, -5.588, -9.918], [-7.965, 0.09, -9.905], [-4.056, -5.38, -9.581], [-6.028, -8.553, -8.073], [-9.992, -2.886, -8.057], [-6.008, -2.826, -8.018], [-6.003, 2.866, -7.98], [-2.002, -2.799, -7.974], [-7.998, -7.075, -8.007], [-8.014, 4.257, -8.008], [-3.998, -1.415, -7.997], [-8.008, -1.426, -7.995], [-4.019, -7.118, -7.991], [-6.004, -4.245, -6.004], [-6.004, 1.415, -6.004], [-2.001, -4.245, -6.004], [-6.004, -9.905, -6.004], [-10.006, -4.245, -6.004], [-4.002, 0.0, -6.004], [-8.005, -5.66, -6.004], [0.0, 0.0, -6.004], [-4.002, -5.66, -6.004], [-8.005, 0.0, -6.004], [-4.002, -1.415, -4.002], [-8.005, -7.075, -4.002], [-8.005, 4.245, -4.002], [-4.002, -7.075, -4.002], [-8.005, -1.415, -4.002], [-6.004, -8.49, -4.002], [-6.004, -2.83, -4.002], [-10.006, -2.83, -4.002], [-2.001, -2.83, -4.002], [-6.004, 2.83, -4.002], [-6.004, -9.905, -2.001], [-6.004, -4.245, -2.001], [-10.006, -4.245, -2.001], [-2.001, -4.245, -2.001], [-6.004, 1.415, -2.001], [-4.002, -5.66, -2.001], [-4.002, 0.0, -2.001], [-8.005, 0.0, -2.001], [-4.002, -11.32, -2.001], [-8.005, -5.66, -2.001], [-4.002, -7.075, 0.0], [-4.002, -1.415, 0.0], [-8.005, -1.415, 0.0], [-8.005, 4.245, 0.0], [-8.005, -7.075, 0.0], [-2.001, -2.83, 0.0], [-6.004, -8.49, 0.0], [-6.004, 2.83, 0.0], [-10.006, -2.83, 0.0], [-6.004, -2.83, 0.0], [-2.001, -4.245, 2.001], [-6.004, -9.905, 2.001], [-6.004, 1.415, 2.001], [-10.006, -4.245, 2.001], [-6.004, -4.245, 2.001], [-4.002, -11.32, 2.001], [-4.002, -5.66, 2.001], [-8.005, -5.66, 2.001], [-8.005, 0.0, 2.001], [-4.002, 0.0, 2.001], [-8.005, 4.245, 4.002], [-4.002, -7.075, 4.002], [-8.005, -7.075, 4.002], [-8.005, -1.415, 4.002], [-4.002, -1.415, 4.002], [-10.006, -2.83, 4.002], [-2.001, -2.83, 4.002], [-6.004, -2.83, 4.002], [-6.004, 2.83, 4.002], [-6.004, -8.49, 4.002], [-10.006, -4.245, 6.004], [-2.001, -4.245, 6.004], [-6.004, -4.245, 6.004], [-6.004, 1.415, 6.004], [-6.004, -9.905, 6.004], [-8.005, 0.0, 6.004], [-4.002, -11.32, 6.004], [-4.002, 0.0, 6.004], [-8.005, -5.66, 6.004], [-4.002, -5.66, 6.004], [-8.009, -1.417, 7.987], [-4.011, -7.08, 8.002], [-4.004, -1.408, 8.0], [-8.012, 4.256, 8.021], [-8.013, -7.069, 8.032], [-6.011, -2.817, 7.979], [-1.999, -2.818, 7.988], [-10.014, -2.836, 8.001], [-6.012, 2.839, 8.008], [-6.012, -8.492, 8.015], [-7.995, 0.024, 9.959], [-4.028, -5.634, 9.975], [-3.995, 0.018, 9.996], [-1.996, -4.262, 9.96], [-6.028, -4.246, 9.962], [-8.041, -5.653, 10.05], [-10.044, -4.245, 10.006], [-5.997, 1.431, 10.021], [-8.011, 5.604, 10.091], [-2.005, 1.424, 10.038], [-5.996, -2.742, 11.863], [-8.018, -1.431, 11.906], [-10.076, -2.713, 11.907], [-1.892, -2.803, 11.905], [-3.923, -1.477, 11.933], [-4.084, -7.011, 11.996], [-6.056, -8.416, 11.979], [-6.061, 2.886, 12.012], [-8.01, 4.296, 12.15], [-8.082, -7.015, 12.141], [-1.943, -4.387, 13.817], [-6.085, -4.141, 13.83], [-5.941, 1.111, 13.866], [-10.235, -4.013, 13.906], [-4.094, -5.581, 13.984], [-7.985, -0.237, 14.004], [-8.221, -5.359, 14.034], [-3.902, -0.316, 14.047], [-2.227, 1.571, 14.132], [-3.572, -1.364, 16.138], [-7.906, -0.976, 16.183], [-4.193, -5.978, 16.212], [-8.555, -5.592, 16.263], [-10.385, -2.954, 16.302], [-6.091, -3.457, 16.352], [-6.784, -8.193, 16.352], [-1.81, -3.967, 16.363], [-7.156, 3.724, 16.376], [-5.442, 1.166, 16.423], [-1.018, 0.737, 16.406], [-1.376, -1.645, 17.519], [-5.731, -1.147, 17.594], [-10.075, -0.643, 17.595], [-6.41, -5.811, 17.612], [-4.991, 3.465, 17.575], [-10.798, -5.248, 17.619], [-4.607, -8.333, 17.617], [-3.924, -3.685, 17.628], [-8.255, -3.231, 17.632], [-3.202, 0.912, 17.667], [-7.589, 1.407, 17.675], [-3.544, -1.402, 18.834], [-7.904, -0.912, 18.846], [-4.236, -6.007, 18.846], [-8.615, -5.529, 18.848], [-7.195, 3.731, 18.862], [-10.437, -2.966, 18.881], [-6.811, -8.102, 18.892], [-6.095, -3.494, 18.896], [-1.757, -3.978, 18.895], [-0.984, 0.67, 18.899], [-5.393, 1.152, 18.919], [-6.441, -5.789, 20.185], [-4.997, 3.483, 20.189], [-3.18, 0.908, 20.2], [-5.728, -1.156, 20.19], [-8.271, -3.211, 20.193], [-10.806, -5.268, 20.178], [-7.557, 1.416, 20.194], [-10.082, -0.641, 20.186], [-4.623, -8.347, 20.195], [-1.366, -1.658, 20.178], [-3.912, -3.713, 20.196], [-6.087, -3.467, 21.495], [-8.63, -5.534, 21.484], [-6.812, -8.095, 21.496], [-5.364, 1.166, 21.496], [-7.909, -0.897, 21.493], [-10.451, -2.951, 21.494], [-7.182, 3.744, 21.485], [-1.725, -3.972, 21.487], [-4.265, -6.037, 21.484], [-0.99, 0.646, 21.484], [-3.543, -1.404, 21.488], [-6.452, -5.782, 22.775], [-4.998, 3.48, 22.777], [-3.176, 0.911, 22.779], [-5.724, -1.149, 22.773], [-8.272, -3.214, 22.778], [-10.815, -5.266, 22.774], [-7.546, 1.423, 22.777], [-10.091, -0.634, 22.771], [-4.631, -8.352, 22.779], [-1.357, -1.663, 22.773], [-3.905, -3.721, 22.778], [-6.088, -3.465, 24.12], [-8.634, -5.527, 24.121], [-6.815, -8.095, 24.124], [-5.36, 1.17, 24.124], [-7.91, -0.899, 24.115], [-10.457, -2.948, 24.121], [-7.177, 3.739, 24.122], [-1.721, -3.978, 24.119], [-4.273, -6.036, 24.116], [-0.992, 0.653, 24.124], [-3.538, -1.406, 24.116], [-5.723, -1.144, 25.4], [-8.271, -3.223, 25.395], [-6.456, -5.785, 25.411], [-4.99, 3.479, 25.417], [-7.542, 1.423, 25.405], [-10.093, -0.62, 25.39], [-10.814, -5.266, 25.407], [-1.361, -1.667, 25.399], [-3.907, -3.722, 25.398], [-4.636, -8.35, 25.404], [-3.176, 0.914, 25.41], [-6.086, -3.478, 26.705], [-8.633, -5.526, 26.718], [-6.814, -8.099, 26.731], [-5.361, 1.168, 26.714], [-7.913, -0.894, 26.685], [-10.456, -2.954, 26.696], [-7.17, 3.735, 26.712], [-1.726, -3.974, 26.707], [-4.277, -6.028, 26.699], [-0.994, 0.664, 26.711], [-3.539, -1.402, 26.7]]}}], "notes_on_the_results": {"notes": ["in cell 2 the two interfaces together are rich in the semiconductor's anions, as the search could choose among a face's endings and add atoms; a real contact with fewer to draw on could have another barrier", "the search could add or remove atoms at the chemical potentials given, as if from a reservoir, and the interface energy includes what that gained; had the two crystals been their only source, with pure elements left over, the same cells would give 2.22 J/m², or less if those elements reacted in turn"]}, "run_times": ["structure search with the learned potential PET-MAD, 6 runs (192 to 268 atoms): 588 to 1,546 s each on 16 vCPUs (AMD EPYC, Intel Xeon).", "r²SCAN relaxation in our DFT code, 3 runs (192 to 211 atoms): 298 to 463 s each on 16 vCPUs (AMD EPYC).", "r²SCAN single point in our DFT code (192 atoms): 866 s on 16 vCPUs (AMD EPYC).", "r²SCAN single point in our DFT code (198 atoms): 170 s on 16 vCPUs (AMD EPYC).", "r²SCAN single point in our DFT code, 2 runs (211 to 268 atoms): 185 to 417 s each on 60 vCPUs (AMD EPYC).", "r²SCAN relaxation in our DFT code (268 atoms): 258 s on 60 vCPUs (Intel Xeon)."]}